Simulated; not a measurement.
{"formula": "Sr3Ir2As4", "space_group": "C2/m", "property": "Mössbauer parameters", "of": {"nucleus": "193Ir"}, "method": {"name": "r²SCAN", "program": "dft", "known_error": "These runs use's own PAW data, which differ from the ground state's."}, "notes": ["Spin–orbit coupling is left out, which can move the gradients at and beside Ir. In our tests it moved some heavy elements' by next to nothing, and Bi's in Bi₂Se₃ by over half."], "values": {"sites": {"Ir": {"isomer_shift_mm_per_s": -0.42, "quadrupole_splitting_mm_per_s": 1.2, "Vzz_1e21_V_per_m2": 7.6, "asymmetry": 0.37, "Vzz_axis": "at 20° to its shortest bond (to As)"}}}, "structure": {"cell": {"a": 12.092, "b": 4.351, "c": 8.888, "beta": 113.95}, "sites": [["Sr", "2a", 0, 0, 0], ["Sr", "4i", 0.3802, 0, 0.2897], ["Ir", "4i", 0.3052, 0, 0.6224], ["As", "4i", 0.1071, 0, 0.3933], ["As", "4i", 0.2996, 0, 0.8977]], "relaxed_in": "r²SCAN", "starting_structure": "a calculated one from the Alexandria database"}, "ground_state": {"method": "r²SCAN", "program": "dft", "energy_above_hull_meV_per_atom": 85, "magnetic_order": "none"}, "notes_on_the_results": {"notes": ["The parameters are for atoms at rest. Velocities are for the γ ray of 73 keV. The splitting has the sign of eQVzz, for the ground level's tabulated quadrupole moment Q of +751 mb (Stone, IAEA, INDC(NDS)-0833, 2021).", "By Löwdin's projections in the DFT code, Ir's d orbitals hold 8.06 electrons, and dxy + dx²−y² − (dxz + dyz)/2 − dz² is +0.01, with z along the axis of Vzz. These counts move charge from anions to cations, so they compare only between sites with like neighbours, and to about 0.03 electron. A positive imbalance makes Vzz more positive, but uneven p orbitals, which aren't counted, often outweigh it.", "The isomer shift is against Ir metal, from the density at the nucleus by a straight line that is fitted to the measured shifts of 7 sites. So few sites make the known error itself unsure, and five of them are complex ions, which we calculated in salts of our own choice."]}, "run_times": {"this_property": ["r²SCAN single point with electric field gradients (9 atoms, 1,920 k-points): 46 s on 16 vCPUs (Intel Xeon).", "r²SCAN single point with electric field gradients on a coarser k-mesh as a check (9 atoms, 972 k-points): 2.9 min on 4 vCPUs (Intel Xeon).", "r²SCAN single point (9 atoms, 480 k-points): 15 s on 16 vCPUs (AMD EPYC).", "Together these used 28 vCPU-minutes."]}}